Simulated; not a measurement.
{"formula": "Co3S4", "space_group": "C2/m", "property": "electric field gradients and quadrupole couplings", "method": {"name": "r²SCAN", "program": "dft", "known_error": "In our tests on 74 crystals, none a known magnet or with a U, 83 quadrupole couplings lay typically 10% from the measured ones, but small ones can be far off, and in four salts with nearly degenerate d orbitals Fe's Mössbauer splittings were mostly 1.6 to 3 times too large."}, "notes": ["The gradients are for atoms at rest. Vzz is the tensor's principal value of largest size. A coupling is the size of eQVzz/h, for the isotope's tabulated quadrupole moment Q (Stone, IAEA, INDC(NDS)-0833, 2021). A site's number counts its element's sites in the structure's order.", "The gradients are those of the magnetic state, whose order, uneven filling of the orbitals or slight distortion can give a site a gradient or an asymmetry that the structure's symmetry forbids. Where it makes a site's atoms differ, the largest is given. An NQR line leaves out the hyperfine field of that order, which would split it.", "The remaining notes are on the crystal's structure and ground state.", "r²SCAN's large moments can open a gap in a chalcogenide or pnictide of Fe, Co or Ni that is really a metal, as FeSe is, though a real gap may also be over twice as wide.", "r²SCAN can choose the wrong magnetic order, or give one to a crystal that really has none."], "caution": "Some of these results are doubtful; see the notes after them.", "values": {"sites": {"Co1": {"Vzz_1e21_V_per_m2": 6.87, "asymmetry": 0.24, "Vzz_axis": "at 60° to its shortest bond (to S)", "isotope": "59Co", "quadrupole_coupling_size_MHz": 69.7, "highest_NQR_line_MHz": 14.9}, "Co2": {"Vzz_1e21_V_per_m2": 2.51, "asymmetry": 0.52, "Vzz_axis": "at 59° to its shortest bond (to S)", "isotope": "59Co", "quadrupole_coupling_size_MHz": 25.5, "highest_NQR_line_MHz": 5.31}, "S1": {"Vzz_1e21_V_per_m2": 2.09, "asymmetry": 0.43, "isotope": "33S", "quadrupole_coupling_size_MHz": 3.51, "highest_NQR_line_MHz": 1.81}, "S2": {"Vzz_1e21_V_per_m2": -2.02, "asymmetry": 0.96, "isotope": "33S", "quadrupole_coupling_size_MHz": 3.39, "highest_NQR_line_MHz": 1.94}}}, "structure": {"cell": {"a": 11.992, "b": 3.363, "c": 5.825, "beta": 119.85}, "sites": [["Co", "2a", 0, 0, 0], ["Co", "4i", 0.2578, 0, 0.2679], ["S", "4i", 0.1356, 0, 0.4599], ["S", "4i", 0.3608, 0, 0.0252]], "relaxed_in": "r²SCAN", "starting_structure": "a calculated one from the Alexandria database"}, "ground_state": {"method": "r²SCAN", "program": "dft", "energy_above_hull_meV_per_atom": 65, "magnetic_order": "antiferromagnetic"}, "notes_on_the_results": {"notes": ["By Löwdin's projections, Co1's d orbitals hold 7.59 electrons, and dxy + dx²−y² − (dxz + dyz)/2 − dz² is +0.29, with z along the axis of Vzz; Co2's d orbitals hold 7.78 electrons, and dxy + dx²−y² − (dxz + dyz)/2 − dz² is +0.02, with z along the axis of Vzz. These counts move charge from anions to cations, so they compare only between sites with like neighbours, and to about 0.03 electron. A positive imbalance makes Vzz more positive, but uneven p orbitals, which aren't counted, often outweigh it.", "Where the asymmetry is near 1, Vzz's sign and axis say little.", "The remaining notes are on the crystal's structure and ground state.", "The crystal lies 65 meV per atom above another structure of this formula, a measured one (COD 1011005) in space group Fd-3m."]}, "run_times": {"this_property": ["r²SCAN single point with electric field gradients (14 atoms, 240 k-points, spin-polarised): 55 s on 16 vCPUs (AMD EPYC).", "r²SCAN single point (14 atoms, 240 k-points, spin-polarised): 72 s on 16 vCPUs (AMD EPYC).", "Together these used 34 vCPU-minutes."]}}